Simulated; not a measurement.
{"formula": "SrTi(PO4)2", "space_group": "C2/c", "property": "phonon spectrum", "method": {"name": "harmonic phonons by finite displacements in r²SCAN", "program": "The DFT code for the forces and phonopy 4.13 for the interpolation, with our own scripts for the force constants and sums", "known_error": "In our tests of r²SCAN on insulators without moments, the highest optical frequency at Γ, without any longitudinal shift, was typically 1.3% from the measured one (91 crystals) and the entropy at 298 K 1.2% (62), with nine in ten within about 6 and 4%, but one soft polar mode was 30% too low."}, "notes": ["The force constants are from frozen waves at 12 distinct wavevectors, on a superlattice that is at least 16 Å across.", "The LO–TO splitting is from Born charges and ε∞ found by perturbation theory with r²SCAN.", "The optical frequencies at Γ are without the shift of the longitudinal modes.", "The sums over the modes are given whether or not the crystal survives to each temperature, and leave out anharmonicity and thermal expansion.", "An instability between the calculated wavevectors could be missed, as could a weak one to a uniform strain.", "The Debye temperature is that of a Debye spectrum with the same mean frequency, and can lie far from the usual one, which rests on the sound waves.", "The dispersion's lines are in the reciprocal axes of the conventional cell, and run from Γ up to the wave that doubles the primitive cell. A point with * is interpolated, which is least sure for the lowest branches, and can make a real mode imaginary. At ζ = 0 the longitudinal modes have their shift for that direction.", "Wavevectors q are in the reciprocal axes of the conventional cell.", "The remaining notes are on the crystal's structure and ground state.", "In a wide-gap oxide of Ti, V, Nb, Ta, Mo or W, the gap in r²SCAN is typically 0 to 15% below the measured edge of absorption, by our tests."], "structure": {"cell": {"a": 16.503, "b": 5.186, "c": 8.154, "beta": 116.66}, "sites": [["Sr", "4e", 0, 0.6839, 0.25], ["Ti", "4c", 0.25, 0.25, 0], ["P", "8f", 0.1422, 0.2375, 0.256], ["O", "8f", 0.0483, 0.2825, 0.1036], ["O", "8f", 0.1455, 0.0227, 0.8525], ["O", "8f", 0.1653, 0.4591, 0.3986], ["O", "8f", 0.2164, 0.2307, 0.1917]], "relaxed_in": "r²SCAN", "starting_structure": "a measured one from the Crystallography Open Database"}, "values": {"has_imaginary_modes": false, "highest_frequency_cm-1": 1195, "optical_frequencies_at_gamma_cm-1": [82, 96, 103, 107, 108, 123, 137, 138, 142, 148, 150, 151, 163, 177, 185, 201, 202, 222, 236, 241, 242, 249, 252, 277, 284, 284, 291, 297, 299, 317, 364, 365, 405, 409, 410, 418, 434, 455, 459, 469, 482, 520, 531, 539, 550, 570, 579, 586, 589, 630, 641, 647, 690, 927, 927, 946, 949, 949, 964, 973, 1000, 1007, 1016, 1042, 1107, 1116, 1142, 1163, 1192], "highest_longitudinal_frequency_at_gamma_cm-1": 1194, "frequencies_at_zone_boundary_cm-1": {"q = (1, 0, 0)": [58, 76, 81, 85, 88, 93, 96, 118, 123, 124, 126, 130, 141, 151, 161, 185, 187, 199, 202, 212, 218, 218, 235, 236, 248, 264, 271, 275, 287, 299, 302, 303, 321, 359, 363, 410, 410, 418, 429, 434, 458, 460, 466, 506, 527, 529, 538, 550, 566, 576, 588, 594, 639, 645, 667, 684, 928, 928, 946, 949, 950, 964, 973, 1000, 1006, 1032, 1041, 1118, 1141, 1169, 1193, 1193], "q = (0, 0, 1/2)": [59, 59, 75, 75, 103, 103, 118, 118, 123, 123, 137, 137, 145, 145, 163, 163, 194, 194, 211, 211, 215, 215, 236, 236, 250, 250, 262, 262, 298, 298, 321, 321, 373, 373, 388, 388, 415, 415, 415, 415, 463, 463, 473, 473, 531, 531, 552, 552, 572, 572, 591, 591, 644, 644, 677, 677, 930, 930, 947, 947, 966, 966, 1001, 1001, 1018, 1018, 1086, 1086, 1160, 1160, 1179, 1179], "q = (1/2, 1/2, 0)": [63, 83, 97, 101, 108, 111, 121, 132, 134, 135, 148, 163, 166, 175, 185, 188, 200, 203, 215, 220, 224, 224, 245, 248, 266, 269, 272, 273, 292, 296, 299, 301, 347, 348, 391, 391, 402, 403, 411, 419, 440, 442, 469, 469, 515, 515, 559, 561, 584, 592, 606, 606, 633, 634, 664, 664, 933, 934, 955, 956, 969, 971, 1004, 1005, 1018, 1018, 1107, 1114, 1120, 1152, 1167, 1169], "q = (1/2, 1/2, 1/2)": [65, 82, 88, 92, 108, 114, 117, 125, 131, 139, 140, 148, 161, 171, 173, 187, 212, 218, 222, 228, 230, 233, 252, 254, 262, 270, 270, 271, 290, 294, 296, 297, 313, 314, 391, 392, 404, 408, 410, 413, 459, 460, 466, 470, 517, 518, 561, 563, 577, 587, 605, 610, 632, 640, 658, 662, 932, 932, 953, 953, 968, 974, 1006, 1007, 1012, 1020, 1104, 1123, 1123, 1142, 1167, 1174], "q = (1, 0, 1/2)": [69, 69, 77, 77, 96, 96, 105, 105, 120, 120, 136, 136, 149, 149, 161, 161, 191, 191, 209, 209, 224, 224, 234, 234, 256, 256, 267, 267, 295, 295, 324, 324, 360, 360, 389, 389, 414, 414, 428, 428, 451, 451, 464, 464, 528, 528, 547, 547, 574, 574, 589, 589, 654, 654, 676, 676, 929, 929, 948, 948, 966, 966, 992, 992, 1019, 1019, 1095, 1095, 1158, 1158, 1182, 1182]}, "dispersion_cm-1": {"(ζ, 0, 0)": {"ζ = 0": [0, 0, 0, 82, 96, 103, 107, 108, 123, 137, 138, 142, 148, 151, 163, 175, 185, 189, 201, 217, 222, 236, 241, 242, 249, 252, 277, 285, 285, 293, 297, 299, 317, 364, 365, 408, 409, 410, 418, 434, 459, 466, 482, 505, 526, 531, 539, 550, 570, 579, 586, 591, 630, 641, 665, 690, 927, 928, 946, 949, 950, 964, 973, 1000, 1007, 1031, 1042, 1116, 1142, 1163, 1192, 1194], "ζ = 1/2*": [34, 45, 61, 81, 90, 102, 110, 111, 114, 124, 131, 139, 148, 156, 161, 182, 184, 193, 200, 215, 219, 234, 234, 236, 249, 257, 276, 278, 286, 297, 300, 303, 319, 362, 364, 409, 410, 415, 421, 434, 458, 466, 473, 505, 526, 530, 540, 550, 568, 578, 587, 592, 637, 640, 666, 688, 928, 928, 945, 949, 950, 964, 973, 1000, 1006, 1032, 1042, 1117, 1142, 1166, 1191, 1195], "ζ = 1": [58, 76, 81, 85, 88, 93, 96, 118, 123, 124, 126, 130, 141, 151, 161, 185, 187, 199, 202, 212, 218, 218, 235, 236, 248, 264, 271, 275, 287, 299, 302, 303, 321, 359, 363, 410, 410, 418, 429, 434, 458, 460, 466, 506, 527, 529, 538, 550, 566, 576, 588, 594, 639, 645, 667, 684, 928, 928, 946, 949, 950, 964, 973, 1000, 1006, 1032, 1041, 1118, 1141, 1169, 1193, 1193]}, "(0, ζ, 0)": {"ζ = 0": [0, 0, 0, 82, 96, 103, 107, 111, 123, 137, 138, 148, 148, 150, 151, 163, 177, 186, 201, 202, 222, 236, 242, 244, 249, 252, 277, 284, 285, 291, 298, 317, 356, 364, 402, 405, 409, 410, 434, 455, 459, 461, 469, 500, 520, 534, 539, 550, 570, 579, 586, 589, 630, 641, 647, 690, 927, 946, 949, 949, 964, 971, 1000, 1007, 1016, 1042, 1088, 1107, 1136, 1142, 1163, 1192], "ζ = 1/2*": [70, 71, 97, 102, 108, 113, 119, 132, 133, 140, 145, 164, 167, 175, 185, 187, 198, 206, 217, 218, 220, 227, 245, 247, 265, 270, 271, 274, 292, 296, 299, 301, 346, 350, 389, 393, 399, 406, 410, 420, 437, 445, 468, 471, 515, 515, 559, 560, 582, 596, 600, 608, 629, 638, 662, 666, 933, 933, 955, 956, 967, 974, 1003, 1009, 1011, 1022, 1106, 1114, 1120, 1152, 1168, 1169], "ζ = 1": [58, 76, 81, 85, 88, 93, 96, 118, 123, 124, 126, 130, 141, 151, 161, 185, 187, 199, 202, 212, 218, 218, 235, 236, 248, 264, 271, 275, 287, 299, 302, 303, 321, 359, 363, 410, 410, 418, 429, 434, 458, 460, 466, 506, 527, 529, 538, 550, 566, 576, 588, 594, 639, 645, 667, 684, 928, 928, 946, 949, 950, 964, 973, 1000, 1006, 1032, 1041, 1118, 1141, 1169, 1193, 1193]}, "(0, 0, ζ)": {"ζ = 0": [0, 0, 0, 82, 99, 103, 107, 108, 123, 137, 138, 142, 148, 151, 156, 163, 177, 185, 201, 205, 222, 236, 241, 242, 249, 252, 277, 285, 287, 297, 299, 317, 364, 365, 390, 409, 410, 418, 426, 434, 455, 459, 469, 482, 531, 539, 549, 550, 570, 579, 586, 591, 630, 641, 665, 690, 927, 934, 946, 949, 964, 973, 999, 1000, 1007, 1042, 1051, 1116, 1142, 1163, 1172, 1192], "ζ = 1/4*": [24, 46, 67, 82, 94, 102, 107, 110, 118, 135, 138, 141, 145, 150, 154, 164, 190, 192, 204, 206, 221, 229, 233, 244, 246, 251, 272, 272, 291, 298, 303, 335, 350, 371, 386, 411, 412, 416, 417, 434, 453, 460, 467, 482, 528, 537, 551, 551, 571, 576, 589, 592, 636, 647, 664, 687, 930, 931, 945, 950, 964, 971, 1000, 1001, 1009, 1033, 1066, 1104, 1150, 1169, 1170, 1187], "ζ = 1/2": [59, 59, 75, 75, 103, 103, 118, 118, 123, 123, 137, 137, 145, 145, 163, 163, 194, 194, 211, 211, 215, 215, 236, 236, 250, 250, 262, 262, 298, 298, 321, 321, 373, 373, 388, 388, 415, 415, 415, 415, 463, 463, 473, 473, 531, 531, 552, 552, 572, 572, 591, 591, 644, 644, 677, 677, 930, 930, 947, 947, 966, 966, 1001, 1001, 1018, 1018, 1086, 1086, 1160, 1160, 1179, 1179]}}, "density_of_states": {"bin_width_cm-1": 100, "percent_of_modes": [6, 18, 18, 8, 12, 10, 7, 0, 0, 9, 6, 7]}, "mean_frequency_cm-1": 482, "mean_frequency_by_element_cm-1": {"Sr": 116, "Ti": 328, "P": 639, "O": 507}, "debye_temperature_of_the_mean_frequency_K": 924, "widest_gap_cm-1": 235, "branch_groups": [{"branches": 52, "range_cm-1": [0, 610], "kinetic_energy_percent": {"O": 66, "P": 12, "Sr": 12, "Ti": 11}}, {"branches": 4, "range_cm-1": [628, 690], "kinetic_energy_percent": {"O": 65, "P": 27}}, {"branches": 16, "range_cm-1": [925, 1195], "kinetic_energy_percent": {"O": 70, "P": 29}}], "zero_point_energy_meV_per_atom": 89.6, "vibrational_free_energy_meV_per_atom": {"50 K": 89, "100 K": 88, "200 K": 80, "298 K": 66, "600 K": -9, "1000 K": -161}, "vibrational_entropy_J_per_K_mol_atoms": {"50 K": 1.1, "100 K": 4.2, "200 K": 11.0, "298 K": 16.8, "600 K": 30.3, "1000 K": 41.9}, "isochoric_heat_capacity_J_per_K_mol_atoms": {"50 K": 2.6, "100 K": 6.8, "200 K": 12.8, "298 K": 16.4, "600 K": 21.6, "1000 K": 23.6}, "isochoric_specific_heat_at_298_K_J_per_g_K": 0.606, "mean_on_site_force_constant_N_per_m": {"Sr": 85, "Ti": 392, "P": 993, "O": 343}, "rms_displacement_along_one_axis_at_298_K_Å": {"Sr": 0.096, "Ti": 0.072, "P": 0.072, "O": 0.096}, "rms_displacement_along_one_axis_at_0_K_Å": {"Sr": 0.043, "Ti": 0.039, "P": 0.04, "O": 0.059}, "rms_displacement_by_axis_at_298_K_Å": {"Sr": {"a": 0.092, "b": 0.1, "c": 0.103}, "Ti": {"a": 0.075, "b": 0.067, "c": 0.071}, "P": {"a": 0.082, "b": 0.064, "c": 0.073}, "O": {"a": 0.099, "b": 0.092, "c": 0.097}}}, "ground_state": {"method": "r²SCAN", "program": "dft", "energy_above_hull_meV_per_atom": 0, "magnetic_order": "none"}, "notes_on_the_results": {"notes": ["The zone's boundary is listed only where a wave doubles the cell. The softest mode there has 44% of its kinetic energy on O, 22% on Ti, 21% on P and 13% on Sr, and moves the atoms mostly along c."]}, "run_times": {"this_property": ["r²SCAN single point (24 atoms, 72 k-points): 21 s on 4 vCPUs (AMD EPYC).", "r²SCAN single point, 336 runs: from 8 s (24 atoms, 72 k-points) to 1.9 min (144 atoms, 12 k-points) on 16 vCPUs, summing to 4.6 h.", "r²SCAN DFPT permittivity and Born charges with their ground state (24 atoms, 36 k-points, further k-points of its own for the field's response): 65 s on 16 vCPUs (AMD EPYC).", "phonopy, phonon spectrum and thermal properties from given force constants (24 atoms): 12 s on 4 vCPUs (AMD EPYC).", "phonopy, phonon density of states from given force constants (24 atoms): 7 s on 4 vCPUs (AMD EPYC).", "phonopy, phonon dispersion from given force constants (24 atoms): 2 s on 4 vCPUs (AMD EPYC).", "Together these used 73 vCPU-hours."]}}